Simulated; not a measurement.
{"formula": "MnRh", "space_group": "Pm-3m", "property": "shifts of the vibrations at Γ with pressure", "method": {"name": "harmonic modes at Γ, from force constants by displacements in r²SCAN, in cells with 2% less and more volume, with the shape and atoms relaxed, in the same magnetic order", "program": "The DFT code, with our own scripts for the modes and their slopes", "known_error": "In our only test on a metal, Sb, the slope was nearly twice the measured one, while in 14 insulators without moments, half of 62 measured slopes, all under 10 cm⁻¹ per GPa, were met within 0.4."}, "notes": ["A Grüneisen parameter is −d ln ν/d ln V, and a slope is that times the frequency over the bulk modulus, both at zero pressure and 0 K.", "In our tests on 20 non-magnetic metals in r²SCAN, 1.5 times the k-points along each axis changed the highest line's Grüneisen parameter by 3% or less in 18, and by 10 and 14% in the other two.", "The magnetic order lowers the symmetry, and so splits some lines. Their means are given.", "In our tests, two codes' Grüneisen parameters differed by up to 0.15 for lines above 170 cm⁻¹, and mostly by up to 0.4 for those from 90 to 150, and none under 90 was compared.", "The k-points can move a metal's low modes far: in our tests a denser mesh raised one by half in one metal, and made a large imaginary one real in another.", "The remaining notes are on the crystal's structure and ground state.", "r²SCAN can give a metal moments that are too large, or that the real one lacks, and can choose the wrong order.", "r²SCAN's large moments on Mn made several metals' volumes over 5% too large in our tests."], "caution": "Some of these results are doubtful; see the notes after them.", "structure": {"cell": {"a": 3.034}, "sites": [["Mn", "1a", 0, 0, 0], ["Rh", "1b", 0.5, 0.5, 0.5]], "relaxed_in": "r²SCAN", "starting_structure": "a measured one from the Crystallography Open Database"}, "values": {"highest_mode_slope_cm-1_per_GPa": 2.4, "highest_mode_gruneisen_parameter": 1.89, "least_gruneisen_parameter_of_modes_from_50_cm-1": 1.89, "modes": [{"frequency_cm-1": 226, "symmetry": "T1u", "allowed_in": "infrared", "gruneisen_parameter": 1.89, "slope_cm-1_per_GPa": 2.4, "kinetic_energy_and_motion": "Mn 65%, Rh 35%"}], "bulk_modulus_GPa": 174}, "ground_state": {"method": "r²SCAN", "program": "dft", "energy_above_hull_meV_per_atom": 0, "magnetic_order": "antiferromagnetic", "kind_of_order_is_decided_in_this_method": false}, "notes_on_the_results": {"notes": ["If it's really a metal, free electrons largely hide the infrared lines.", "A separate calculation of its harmonic spectrum, by frozen waves, found no imaginary mode at its own wavevectors.", "The remaining notes are on the crystal's structure and ground state.", "The magnetic order is undecided, since the lowest states are too close to rank with confidence."]}, "run_times": {"this_property": ["r²SCAN relaxation in a fixed cell, 5 runs (8 atoms, 864 k-points, spin-polarised): from 9 s (1 step) to 56 s (3 steps) on 16 vCPUs, summing to 1.9 min.", "r²SCAN finite-difference Γ-point phonons with their ground state, 3 runs (8 atoms, 864 k-points, spin-polarised): 3.9 to 6.3 min each on 16 vCPUs (AMD EPYC), summing to 16 min.", "Together these used 4.9 vCPU-hours."]}}